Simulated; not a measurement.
{"series": "The asymmetric 48.2° boundary (5 -7 1)/(-1 -1 1) (Σ15) in cubic conductors", "what_changes": "the conductor", "about": "These values are gathered from the members' own records, and the series may have further members that aren't given here. A pair of members is compared in the methods that have both. The methods disagree on it if two put it in opposite orders, each by more than any stated margin, and it's otherwise too close to tell if one is within that margin. Signs are counted likewise. A percentage is null where the mean size is within the margin. Agreement between methods doesn't show that they're right.", "quantities": [{"quantity": "the specific resistance at 300 K, in fΩ m²", "methods_and_checks": [{"for": ["Cu (fcc)", "Al (fcc)", "Ir (fcc)", "Mo (bcc)", "Rh (fcc)", "W (bcc)"], "about": "Plane-wave DFT, of one flat boundary in a small repeat, which r²SCAN relaxed from learned potentials' proposals. A resistance is from the Landauer transmission, and leaves out the perfect crystals' ballistic one. This method missed its lab check. As a share of what measured polycrystals show for each boundary crossed, which is itself uncertain by up to twofold, the median resistance of three to five clean general boundaries was about 110% in Al, 30% in Cu and 30% in Ni. Against less certain measurements it was about 110% in Ag, 50% in Au and 90% in Mo. In Zn the search gave too few boundaries to compare. Earlier studies by this method missed too, as real boundaries in bulk metals resisted more than the calculated ones. These energies haven't been compared with measurements."}, {"for": ["Al3Li (L12)", "Al3Lu (L12)", "Al3Sc (L12)", "AuAl2 (fluorite)", "CoSi2 (fluorite)", "IrAl (CsCl type)", "Ni3Si (L12)", "NiAl (CsCl type)", "NiSi2 (fluorite)", "PtAl2 (fluorite)", "RuAl (CsCl type)", "Zr3Al (L12)"], "about": "Plane-wave DFT, of one flat boundary in a small repeat, which r²SCAN relaxed from learned potentials' proposals. A resistance is from the Landauer transmission, and leaves out the perfect crystals' ballistic one. We found no usable measurement of the resistance of a boundary or fault in such a compound. On elemental metals' clean boundaries this method missed its lab check, as in earlier studies, since real polycrystals resisted up to several times as much. These energies haven't been compared with measurements."}, {"for": ["CoAl (CsCl type)"], "about": "A resistance is from the Landauer transmission, and leaves out the perfect crystals' ballistic one. We found no usable measurement of the resistance of a boundary or fault in such a compound. On elemental metals' clean boundaries this method missed its lab check, as in earlier studies, since real polycrystals resisted up to several times as much. These energies haven't been compared with measurements."}, {"for": ["Ni (fcc)"], "about": "A resistance is from the Landauer transmission, and leaves out the perfect crystals' ballistic one. In a magnet each spin's resistance is found alone, and the two are combined in parallel. This method missed its lab check. As a share of what measured polycrystals show for each boundary crossed, which is itself uncertain by up to twofold, the median resistance of three to five clean general boundaries was about 110% in Al, 30% in Cu and 30% in Ni. Against less certain measurements it was about 110% in Ag, 50% in Au and 90% in Mo. In Zn the search gave too few boundaries to compare. Earlier studies by this method missed too, as real boundaries in bulk metals resisted more than the calculated ones. These energies haven't been compared with measurements."}], "members": [{"member": "Cu (fcc)", "r²SCAN": 0.229, "PBEsol": 0.229, "LAK": 0.236}, {"member": "Al (fcc)", "r²SCAN": 0.348, "PBEsol": 0.308, "LAK": 0.358}, {"member": "Al3Li (L12)", "note": "In r²SCAN another form, within 0.02 J/m² of this one, resists 9% more.", "r²SCAN": 0.714, "PBEsol": 0.679, "LAK": 0.743}, {"member": "Al3Lu (L12)", "note": "In r²SCAN another form, within 0.02 J/m² of this one, resists 7% more.", "r²SCAN": 1.99, "PBEsol": 1.94, "LAK": 1.99}, {"member": "Al3Sc (L12)", "r²SCAN": 1.98, "PBEsol": 1.97, "LAK": 1.99}, {"member": "AuAl2 (fluorite)", "r²SCAN": 1.46, "PBEsol": 1.4, "LAK": 1.46, "PBEsol+SOC": 1.56}, {"member": "CoAl (CsCl type)"}, {"member": "CoSi2 (fluorite)", "r²SCAN": 2.06, "PBEsol": 1.98, "LAK": 2.13}, {"member": "Ir (fcc)", "r²SCAN": 0.601, "PBEsol": 0.581, "LAK": 0.634, "PBEsol+SOC": 0.621}, {"member": "IrAl (CsCl type)", "note": "In r²SCAN, PBEsol, LAK and PBEsol+SOC: a crystal's potential in the slab strays from its bulk's by over 0.15 eV somewhere, so the slab may be too short.", "r²SCAN": 8.04, "PBEsol": 7.36, "LAK": 9.59, "PBEsol+SOC": 8.47}, {"member": "Mo (bcc)", "r²SCAN": 0.969, "PBEsol": 0.936, "LAK": 1.01}, {"member": "Ni (fcc)"}, {"member": "Ni3Si (L12)", "note": "In r²SCAN another form, within 0.04 J/m² of this one, resists 12% less.", "r²SCAN": 10.1, "PBEsol": 11.0, "LAK": 8.86}, {"member": "NiAl (CsCl type)", "note": "In PBEsol: a crystal's potential in the slab strays from its bulk's by over 0.15 eV somewhere, so the slab may be too short.", "r²SCAN": 0.851, "PBEsol": 0.812, "LAK": 0.909}, {"member": "NiSi2 (fluorite)", "note": "In r²SCAN another form, within 0.02 J/m² of this one, resists 10% less.", "r²SCAN": 3.97, "PBEsol": 3.18, "LAK": 4.48}, {"member": "PtAl2 (fluorite)", "note": "In r²SCAN another form, within 0.01 J/m² of this one, resists 35% more.", "r²SCAN": 1.02, "PBEsol": 0.987, "LAK": 1.03, "PBEsol+SOC": 1.1}, {"member": "Rh (fcc)", "note": "Fewer than two of the independent searches ended on a form that r²SCAN puts within 0.03 J/m² of this one, so a lower one may well exist.", "r²SCAN": 0.432, "PBEsol": 0.439, "LAK": 0.42}, {"member": "RuAl (CsCl type)", "note": "In r²SCAN another form, within 0.01 J/m² of this one, resists 7% less.", "r²SCAN": 1.45, "PBEsol": 1.35, "LAK": 1.58}, {"member": "W (bcc)", "r²SCAN": 1.5, "PBEsol": 1.38, "LAK": 1.77, "PBEsol+SOC": 1.66}, {"member": "Zr3Al (L12)", "r²SCAN": 2.73, "PBEsol": 2.72, "LAK": 2.73}]}, {"quantity": "the energy, in J/m²", "methods_and_checks": [{"for": ["Cu (fcc)", "Al (fcc)", "Ir (fcc)", "Mo (bcc)", "Rh (fcc)", "W (bcc)"], "about": "Plane-wave DFT, of one flat boundary in a small repeat, which r²SCAN relaxed from learned potentials' proposals. A resistance is from the Landauer transmission, and leaves out the perfect crystals' ballistic one. This method missed its lab check. As a share of what measured polycrystals show for each boundary crossed, which is itself uncertain by up to twofold, the median resistance of three to five clean general boundaries was about 110% in Al, 30% in Cu and 30% in Ni. Against less certain measurements it was about 110% in Ag, 50% in Au and 90% in Mo. In Zn the search gave too few boundaries to compare. Earlier studies by this method missed too, as real boundaries in bulk metals resisted more than the calculated ones. These energies haven't been compared with measurements."}, {"for": ["Al3Li (L12)", "Al3Lu (L12)", "Al3Sc (L12)", "AuAl2 (fluorite)", "CoSi2 (fluorite)", "IrAl (CsCl type)", "Ni3Si (L12)", "NiAl (CsCl type)", "NiSi2 (fluorite)", "PtAl2 (fluorite)", "RuAl (CsCl type)", "Zr3Al (L12)"], "about": "Plane-wave DFT, of one flat boundary in a small repeat, which r²SCAN relaxed from learned potentials' proposals. A resistance is from the Landauer transmission, and leaves out the perfect crystals' ballistic one. We found no usable measurement of the resistance of a boundary or fault in such a compound. On elemental metals' clean boundaries this method missed its lab check, as in earlier studies, since real polycrystals resisted up to several times as much. These energies haven't been compared with measurements."}, {"for": ["CoAl (CsCl type)"], "about": "A resistance is from the Landauer transmission, and leaves out the perfect crystals' ballistic one. We found no usable measurement of the resistance of a boundary or fault in such a compound. On elemental metals' clean boundaries this method missed its lab check, as in earlier studies, since real polycrystals resisted up to several times as much. These energies haven't been compared with measurements."}, {"for": ["Ni (fcc)"], "about": "A resistance is from the Landauer transmission, and leaves out the perfect crystals' ballistic one. In a magnet each spin's resistance is found alone, and the two are combined in parallel. This method missed its lab check. As a share of what measured polycrystals show for each boundary crossed, which is itself uncertain by up to twofold, the median resistance of three to five clean general boundaries was about 110% in Al, 30% in Cu and 30% in Ni. Against less certain measurements it was about 110% in Ag, 50% in Au and 90% in Mo. In Zn the search gave too few boundaries to compare. Earlier studies by this method missed too, as real boundaries in bulk metals resisted more than the calculated ones. These energies haven't been compared with measurements."}], "members": [{"member": "Cu (fcc)", "r²SCAN": 0.86, "PBEsol": 0.9, "RPBE": 0.7}, {"member": "Al (fcc)", "r²SCAN": 0.59, "PBEsol": 0.5, "RPBE": 0.44}, {"member": "Al3Li (L12)", "note": "In r²SCAN another form, within 0.02 J/m² of this one, resists 9% more.", "r²SCAN": 0.55, "PBEsol": 0.55, "RPBE": 0.49}, {"member": "Al3Lu (L12)", "note": "In r²SCAN another form, within 0.02 J/m² of this one, resists 7% more.", "r²SCAN": 0.96, "PBEsol": 0.95, "RPBE": 0.75}, {"member": "Al3Sc (L12)", "r²SCAN": 1.09, "PBEsol": 1.08, "RPBE": 0.91}, {"member": "AuAl2 (fluorite)", "r²SCAN": 0.95, "PBEsol": 0.85, "RPBE": 0.76}, {"member": "CoAl (CsCl type)"}, {"member": "CoSi2 (fluorite)", "r²SCAN": 1.15, "PBEsol": 1.04, "RPBE": 0.93}, {"member": "Ir (fcc)", "r²SCAN": 1.7, "PBEsol": 1.84, "RPBE": 1.55}, {"member": "IrAl (CsCl type)", "note": "In r²SCAN, PBEsol, LAK and PBEsol+SOC: a crystal's potential in the slab strays from its bulk's by over 0.15 eV somewhere, so the slab may be too short.", "r²SCAN": 1.59, "PBEsol": 1.55, "RPBE": 1.34}, {"member": "Mo (bcc)", "r²SCAN": 2.16, "PBEsol": 2.11, "RPBE": 1.93}, {"member": "Ni (fcc)"}, {"member": "Ni3Si (L12)", "note": "In r²SCAN another form, within 0.04 J/m² of this one, resists 12% less.", "r²SCAN": 1.35, "PBEsol": 1.4, "RPBE": 1.09}, {"member": "NiAl (CsCl type)", "note": "In PBEsol: a crystal's potential in the slab strays from its bulk's by over 0.15 eV somewhere, so the slab may be too short.", "r²SCAN": 1.3, "PBEsol": 1.21, "RPBE": 1.07}, {"member": "NiSi2 (fluorite)", "note": "In r²SCAN another form, within 0.02 J/m² of this one, resists 10% less.", "r²SCAN": 0.95, "PBEsol": 0.95, "RPBE": 0.81}, {"member": "PtAl2 (fluorite)", "note": "In r²SCAN another form, within 0.01 J/m² of this one, resists 35% more.", "r²SCAN": 0.84, "PBEsol": 0.74, "RPBE": 0.73}, {"member": "Rh (fcc)", "note": "Fewer than two of the independent searches ended on a form that r²SCAN puts within 0.03 J/m² of this one, so a lower one may well exist.", "r²SCAN": 1.44, "PBEsol": 1.59, "RPBE": 1.29}, {"member": "RuAl (CsCl type)", "note": "In r²SCAN another form, within 0.01 J/m² of this one, resists 7% less.", "r²SCAN": 1.72, "PBEsol": 1.73, "RPBE": 1.54}, {"member": "W (bcc)", "r²SCAN": 2.8, "PBEsol": 2.67, "RPBE": 2.49}, {"member": "Zr3Al (L12)", "r²SCAN": 0.86, "PBEsol": 0.9, "RPBE": 0.8}]}]}